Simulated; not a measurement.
{"formula": "Ba7SrPt3", "space_group": "Cm", "property": "orbital make-up of the electronic states", "method": {"name": "r²SCAN+rVV10, with Löwdin's projections of the states", "program": "our DFT code", "known_error": "In our tests on 61 crystals, our DFT code and VASP agreed within 0.05 eV on a centre and 1 point on a share nine times in ten, but another choice of orbitals often changes a share by 10 to 60% of itself, and typically moves a centre by 0.1 eV, or by 0.3 for an early metal's d and 0.7 for a metal's p."}, "notes": ["Our DFT code projects the states on free atoms' orbitals, made orthogonal by Löwdin's method, and our own script averages over energy, so counts and shares are approximate.", "A shell's centre is the mean energy of the middle 80% of its filled states, over all its element's atoms, and its marks are the means around their 10% and 90% points. Its count includes its share of the bonds, so a formally empty shell has one too.", "Energies are from the Fermi level, and states are counted down to −12 eV, or −17 for Ba 5p. A shell may have gaps between its marks, so its centre is a mean and needn't be a level. Weight in a distant band can pull a mark far out, and the centre too.", "Densities of states are of both spins, and are converged to about 5%, except beside narrow peaks and in dips. Those at the Fermi level are averaged over about 0.1 eV, so beside a steep edge they take in its tail.", "The rest of the states lies in shells that aren't named, such as most elements' outer s, or in no orbital, as between the atoms. Most metals' empty p shells aren't projected on, so their neighbours' counts and shares take in part of that weight.", "The empty d shells of Ba and Sr are projected on for the shares, and not for the counts.", "The d shells of Ba and Sr are wide enough to take in part of the neighbours' states, so their weight at the Fermi level can be too high.", "These states are calculated without spin–orbit coupling, which would split Ba 5p and Pt 5d."], "structure": {"cell": {"a": 14.873, "b": 9.038, "c": 10.727, "beta": 133.48}, "sites": [["Ba", "2a", 0, 0, 0], ["Ba", "2a", 0.0675, 0, 0.673], ["Ba", "2a", 0.4992, 0, 0.9914], ["Ba", "4b", 0.2526, 0.2419, 0.507], ["Ba", "4b", 0.3122, 0.2404, 0.1603], ["Sr", "2a", 0.5564, 0, 0.6633], ["Pt", "2a", 0.2824, 0, 0.3343], ["Pt", "4b", 0.0325, 0.2507, 0.8316]], "relaxed_in": "r²SCAN+rVV10", "starting_structure": "a calculated one from the Alexandria database"}, "values": {"filled_shells": {"Ba 5p": {"electrons_per_atom": 6.0, "centre_eV": -14.34, "lower_mark_eV": -14.6, "upper_mark_eV": -14.1}, "Pt 5d": {"electrons_per_atom": 9.5, "centre_eV": -3.1, "lower_mark_eV": -3.4, "upper_mark_eV": -2.9}}, "states_at_the_fermi_level_per_eV_per_atom": 0.57, "mean_states_per_eV_per_atom_in_ranges_from_the_fermi_level": {"−1.5 to 0 eV": 0.58, "−0.3 to 0 eV": 0.52, "0 to 0.3 eV": 0.75, "0 to 1.5 eV": 1.4}, "shares_at_the_fermi_level_percent": {"Ba 5d": 63, "Sr 4d": 6, "Pt 5d": 2, "the rest": 30}, "states_at_the_fermi_level_per_eV_per_atom_of_its_element": {"Ba 5d": 0.56, "Sr 4d": 0.35, "Pt 5d": 0.041}}, "ground_state": {"method": "r²SCAN+rVV10", "program": "our DFT code", "energy_above_hull_meV_per_atom": 11, "magnetic_order": "none"}, "notes_on_the_results": {"notes": ["Within 1.5 eV of the Fermi level the density of states, per eV and atom and averaged over about 0.1 eV, is highest (2.19) at +1.25 eV. Within 1.5 eV of the Fermi level it is lowest (0.18) at the lower end of that range."]}, "run_times": {"this_property": ["Our DFT code, r²SCAN+rVV10 single point with density of states, 2 runs (11 atoms, 5×5×5 k-mesh, 10×10×10 k-mesh for the density of states): 3.0 to 3.7 min each on 16 vCPUs (AMD EPYC).", "Of these, the runs added for the analysis of the shells (methods run: r²SCAN+rVV10) used 47 vCPU-minutes.", "Of these, the runs added for the analysis of the Fermi level (methods run: r²SCAN+rVV10) used 59 vCPU-minutes.", "A calculation may also rest on runs that weren't added for it."]}}